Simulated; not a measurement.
{"formula": "NdPt2Ge2", "space_group": "P4/nmm", "property": "optical response and colour of a metal", "method": {"name": "r²SCAN", "program": "our DFT code", "known_error": "In our tests on 21 metals, its reflectance near 633 nm missed the measured one by 4 percentage points in the median, but by 19 to 28 in copper, TiN and AuAl₂, and in an earlier test by 38 in VN."}, "notes": ["The spectrum is that of independent particles, without local fields or spin–orbit coupling. The free electrons' damping isn't calculated, but taken as 0.1 eV. The transitions between bands are smeared by 0.1 eV, and their lifetimes, which would smooth peaks and dips, are left out.", "A reflectance is a flat surface's at normal incidence, and the colour is that of its mirror reflection in daylight. They and ε are means over polarisations. The film is free-standing and has that mean ε, and the sunlight is AM1.5G. The sphere is far smaller than the wavelength, and a value for a range is a mean over photon energy. The dip is the lowest clear local minimum from 390 to 750 nm, and its place is only rough.", "The 4f electrons of Nd are held in the core, so every transition from or to them is missing.", "The lowest plasmon is taken as the first energy at which ε₁ rises through zero with an ε₂ under 2, or under 5 if that zero is sharp. The strongest peak of energy loss can lie far higher. Over 8 eV ε₁ often grazes zero, so the plasmon can be many eV wide, and another zero could have counted. Its energy hasn't been tested against measurement.", "The remaining notes are on the crystal's structure and ground state.", "Nd is calculated as trivalent, with its 4f electrons held in the core, so their moment and levels are left out. Its PAW file is pslibrary's, regenerated with an added f projector that was set by agreement with VASP.", "The ground state's values with spin–orbit coupling are our DFT code's without it, plus the changes that VASP finds in r²SCAN, since our DFT code can't add it with our PAW files that hold 4f electrons in the core."], "structure": {"origin_choice": 2, "cell": {"a": 4.375, "c": 9.92}, "sites": [["Nd", "2c", 0.25, 0.25, 0.2542], ["Pt", "2a", 0.75, 0.25, 0], ["Pt", "2c", 0.25, 0.25, 0.6216], ["Ge", "2b", 0.75, 0.25, 0.5], ["Ge", "2c", 0.25, 0.25, 0.8701]], "relaxed_in": "r²SCAN", "starting_structure": "a calculated one from the Open Quantum Materials Database"}, "values": {"unscreened_plasma_energy_of_free_electrons_eV": 4.7, "least_unscreened_plasma_energy_over_polarisations_eV": 2.82, "polarisation_of_plasmon_and_onset": "across c", "lowest_plasmon_eV": 16.18, "interband_onset_eV": null, "reflectance_percent": {"450 nm": 39, "550 nm": 44, "633 nm": 55, "650 nm": 56}, "permittivity_at_633_nm": {"ε1": -4.6, "ε2": 12}, "dip_in_reflectance": {"wavelength_nm": 500, "reflectance_percent": 36}, "interband_ε2": {"0.5 eV": 55, "0.75 eV": 44, "1 eV": 32, "1.25 eV": 24, "1.5 eV": 19, "2 eV": 12, "3 eV": 11, "5 eV": 8.2}, "plasmonic_quality_−ε1/ε2_at_633_nm": 0.37, "colour_CIELAB": {"L*": 73, "a*": 10, "b*": 8, "C*": 12}, "sunlight_absorbed_by_an_opaque_piece_percent": 42, "daylight_through_a_10_nm_film_percent": 42, "width_of_hyperbolic_range_eV": 0.0, "absorption_of_a_small_sphere_in_water_um2_per_um3": {"400 to 700 nm": 20, "700 to 1350 nm": 6.3}, "mean_interband_ε2_from_800_to_2500_nm": 33}, "ground_state": {"method": "r²SCAN", "program": "our DFT code", "energy_above_hull_meV_per_atom": 11, "magnetic_order_without_4f_moments": "none"}, "notes_on_the_results": {"notes": ["The free electrons' plasma energy is 4.70 eV (5.4 across c and 2.8 along c). The plasmon is given for light polarised across c, where the crystal conducts best. That polarisation's ε₁ first rises through zero at 2.32 eV, but with an ε₂ of 9.0 that is too damped to count as a plasmon. The lowest zero that is sharp, or has little loss, is the plasmon at 16.18 eV.", "Up to 8 eV, the mean ε₂ of the transitions between bands has a local peak of 11 at 2.9 eV. For light polarised across c, the ε₂ of the transitions between bands is already over 1 at 0.3 eV, the lowest energy that is looked at, so no onset is given. A clear window, in which it stays under 1 just above the plasmon, is looked for only where the plasmon lies under 5 eV.", "At 633 nm, depending on the polarisation, it reflects 53% across c and 59% along c, a contrast of 6 points.", "Between 0.5 and 5 eV, a small sphere of it in water absorbs with its most prominent peak at 2.28 eV, where its cross-section for each volume is 26 μm² per μm³ and ε is −1.1 + 7.2i for the polarisation that absorbs most. By 5 eV that cross-section has risen further, to 52. The sphere's plasmon needs ε₁ near −3.5 and a small ε₂.", "From 5.54 eV to 6.76 eV, ε₁ is negative for one polarisation and positive for another, and that is the widest of several such stretches. But to count as hyperbolic it has to be larger in size than ε₂ in both, and no such range is 0.05 eV wide. Within that stretch it comes nearest at 6.24 eV, where ε is 1.3 + 8.1i across c and −1.1 + 6.8i along c.", "The remaining notes are on the crystal's structure and ground state.", "The crystal lies 11 meV per atom above another structure of this formula, one built by analogy with a form of LaPt₂Ge₂, in space group P2_1/c."]}, "run_times": {"this_property": ["Our DFT code, r²SCAN single point with independent-particle optics (10 atoms, 294 k-points, 86 empty bands): 22 min on 4 vCPUs (AMD EPYC)."]}}